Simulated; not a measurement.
{"film": "amorphous In–Ga–Zn oxide (In:Ga:Zn = 2:1:3)", "defect": "an oxygen vacancy", "method": "Plane-wave PAW DFT in VASP 6.6.1, with the potentials In_d, Ga_d_GW, Zn, O and H, at 450 eV, in a periodic amorphous cell of about 72 metal atoms, made self-consistent at the one k-point (¼, ¼, ¼). Each run begins with a rough one in PBEsol, which in a charged cell gives a BRMIX warning, as it starts from neutral atoms. Every run is a single point at a structure that r²SCAN relaxed in our DFT code, in a cell that a learned potential had quenched. A defect's structure is a minimum from a search about one site. It needn't be the lowest there, nor its charge the stable one. The cell has one defect for about 100 O, and a uniform background cancels any charge. Its O are matched to the perfect film's by the least movement, which also names any vacant site, and a distance from the defect is from the nearest of that site and its H. r²SCAN and LAK are meta-GGAs, and HSE06 is a screened hybrid. A hyperfine coupling, as ESR or ENDOR sees it, is between the cell's one unpaired electron and a nucleus, with the atoms at rest, scalar relativity and no spin–orbit coupling. It has an isotropic (Fermi contact) part and a dipolar one, and its principal values include both. The core's polarisation is included for O, and left out for the metals. The nuclear g-factors are 5.586 for ¹H, −0.758 for ¹⁷O, 1.231 for ¹¹⁵In, 1.344 for ⁶⁹Ga and 0.350 for ⁶⁷Zn, from PySCF's table. An atom's spin is that within its own sphere, so the atoms' spins add up to less than one, and H's small sphere holds only about 37% of a neutral H atom's. The spread is the share of the atoms over which the spin lies, by the participation ratio of their spins' sizes. The pattern's standard deviation is that in field of all the ESR lines together, resolved splittings included, from the couplings of all the cell's In, Ga and H, taken as those isotopes, over all directions, at a g of 2 and in a much greater field. It isn't one line's width, and where one nucleus gives most of it, ESR may see separate lines. In, Ga and Zn count as bonded to O within 2.65, 2.35 and 2.5 Å, and to H within 2.45, 2.2 and 2.25, and H to O within 1.3.", "film's_making": "The film is modelled by 7 cubic, periodic and stoichiometric cells of 162 atoms, with no surface and no hydrogen of their own. A learned potential cooled each from a melt, at 10 K/ps from 1,900 to 700 K, at no pressure. 3 more of this film's cells were dropped for beginning to crystallise. r²SCAN relaxed the cells to zero pressure, though a cube keeps a shear stress of about 1 GPa, and aged them: it put a vacancy (neutral, and +2) or a proton at each O, or a hydride beside each metal atom, relaxed, undid that and relaxed again, and kept any form that was over 0.04 eV lower with no O–O or metal–metal bond. A wider search can still find lower ones. A sputtered or ALD film isn't made so, and its structure may differ.", "known_errors": "Such a form is almost never the stable one, and many sites have none. Of about 2,100, 99% lay over the mean of the two neighbouring charges in HSE06, and a neutral H atom by 1.7 to 3.2 eV. In eight small radicals in r²SCAN, each element's largest principal values were on average within 3% of those of PySCF with all electrons. In another, whose spin lies in a p orbital of O, r²SCAN's isotropic part there was 50% too large, and HSE06's 4%. At a Zn with spin in its d shell, the core's term that is left out can exceed the isotropic coupling. In six defects' cells in r²SCAN, four k-points moved the largest isotropic coupling by at most 3%, though in three the gap closed, so a larger cell, which wasn't tried, might not hold the electron so. LAK's and HSE06's values are at r²SCAN's structure, and would differ at their own. No second code has repeated a film.", "lab_check": "Against the largest principal values at ten nuclei, of interstitial Zn in ZnSe, H in CaF₂, muonium in MgO and the radicals ZnH, GaO and InO, HSE06's median miss was 5%, with eight within 30%, which passes our bars of 15% and three quarters. r²SCAN's was 5%, and LAK's 6%. But the only Ga and In among them, in GaO and InO, were 46 and 68% too small in HSE06, 30 and 44% in r²SCAN, and 10 and 12% in LAK. We found no measured coupling of a vacancy, or in a film.", "series": "Hyperfine couplings: oxygen vacancies in amorphous In–Ga–Zn oxide (In:Ga:Zn = 2:1:3)", "cell": {"name": "cell 3, site 121", "atoms_with_no_defect": "In24 Ga12 Zn36 O90", "side_Å": 12.69, "film's_density_g/cm³": 6.06}, "charge": "+1", "metals_about_the_vacant_site_in_the_perfect_film": "In2Zn2", "atoms_within_4_Å_of_the_defect_or_described_below,_by_their_numbers_in_this_cell,_xyz_in_Å": "the vacant site: 0.00 0.00 0.00; In 22: -1.37 0.58 1.16; Zn 58: -0.59 -1.99 -0.17; In 5: 2.29 -0.46 0.31; Zn 41: 0.70 1.24 -2.08; O 123: 1.86 -0.32 -1.83; O 122: 1.24 -2.34 0.43; O 119: 0.89 2.65 -0.74; O 125: -2.31 -2.09 0.54; O 151: -3.16 0.42 -0.12; O 81: -1.05 -0.11 3.07; O 121: -0.02 -2.73 -1.81; O 124: -1.31 2.62 1.56; O 85: 1.74 2.13 1.89; O 89: 2.24 -0.58 2.42; O 143: -0.92 1.23 -3.06; Zn 69: -2.58 1.19 -1.99; Zn 42: 1.28 -1.72 -3.01; O 118: -2.55 -1.37 -2.38; Ga 29: -3.42 -1.35 -0.76; O 108: 3.62 1.11 -0.46; In 3: -0.88 3.85 -0.24; In 0: -2.28 0.15 4.80", "electrons": "one more than O²⁻, OH⁻, H⁻ and H₂ need", "spin's_spread": {"r²SCAN": 0.052, "LAK": 0.048, "HSE06": 0.041}, "atom_with_the_most_spin_in_its_sphere": {"r²SCAN": "In 22", "LAK": "In 22", "HSE06": "In 22"}, "nuclei,_which_are_any_H_and_the_atoms_with_the_most_spin_or_contact_density": [{"nucleus": "¹¹⁵In of atom 22", "neighbours": "O at 2.05, 2.08 and 2.20 Å; nearest metal Zn at 3.00 Å", "from_the_defect_Å": 1.89, "in_the_perfect_film": "O at 2.04, 2.07, 2.07 and 2.17 Å; nearest metal Zn at 3.10 Å", "moved_from_there_Å": 0.17, "spin_in_s,_p_and_d": {"r²SCAN": "0.099 0.084 0.006", "LAK": "0.106 0.093 0.002", "HSE06": "0.118 0.085 0.008"}, "isotropic_coupling_MHz": {"r²SCAN": 3035, "LAK": 3119, "HSE06": 3296}, "principal_values_MHz": {"r²SCAN": [2945, 2948, 3214], "LAK": [3023, 3024, 3311], "HSE06": [3198, 3201, 3488]}}, {"nucleus": "¹⁷O of atom 81", "neighbours_(and_how_many_O_each_metal_has)": "In at 2.05 Å (3 O), In at 2.14 Å (5 O), In at 2.18 Å (6 O)", "from_the_defect_Å": 3.24, "in_the_perfect_film": "In at 2.04 Å (4 O), In at 2.13 Å (5 O), In at 2.18 Å (6 O)", "moved_from_there_Å": 0.07, "spin_in_s,_p_and_d": {"r²SCAN": "0.004 0.056 0.000", "LAK": "0.004 0.058 0.000", "HSE06": "0.005 0.056 0.000"}, "isotropic_coupling_MHz": {"r²SCAN": -37.0, "LAK": -39.4, "HSE06": -38.8}, "principal_values_MHz": {"r²SCAN": [-25.9, -26.1, -59.0], "LAK": [-28.8, -28.9, -60.5], "HSE06": [-27.5, -27.8, -61.1]}}, {"nucleus": "¹⁷O of atom 151", "neighbours_(and_how_many_O_each_metal_has)": "Ga at 1.90 Å (4 O), Zn at 2.00 Å (4 O), Zn at 2.10 Å (4 O), In at 2.20 Å (3 O)", "from_the_defect_Å": 3.19, "in_the_perfect_film": "Ga at 1.91 Å (4 O), Zn at 2.00 Å (4 O), Zn at 2.11 Å (4 O), In at 2.17 Å (4 O)", "moved_from_there_Å": 0.02, "spin_in_s,_p_and_d": {"r²SCAN": "0.005 0.048 0.000", "LAK": "0.005 0.050 0.000", "HSE06": "0.006 0.049 0.000"}, "isotropic_coupling_MHz": {"r²SCAN": -42.4, "LAK": -43.8, "HSE06": -46.0}, "principal_values_MHz": {"r²SCAN": [-32.8, -33.0, -61.4], "LAK": [-34.4, -34.8, -62.2], "HSE06": [-35.9, -36.1, -66.0]}}, {"nucleus": "⁶⁷Zn of atom 58", "neighbours": "O at 1.87, 1.88 and 1.96 Å; nearest metal Ga at 2.96 Å", "from_the_defect_Å": 2.08, "in_the_perfect_film": "O at 1.90, 1.92, 1.98 and 2.03 Å; nearest metal Ga at 2.96 Å", "moved_from_there_Å": 0.15, "spin_in_s,_p_and_d": {"r²SCAN": "0.006 0.017 0.019", "LAK": "0.005 0.017 0.020", "HSE06": "0.007 0.018 0.016"}, "isotropic_coupling_MHz": {"r²SCAN": 26.6, "LAK": 18.6, "HSE06": 28.8}, "principal_values_MHz": {"r²SCAN": [18.9, 24.8, 36.0], "LAK": [10.4, 16.4, 29.1], "HSE06": [21.6, 26.6, 38.2]}}, {"nucleus": "¹¹⁵In of atom 5", "neighbours": "O at 2.11, 2.13, 2.16, 2.19 and 2.19 Å; nearest metal Zn at 2.93 Å", "from_the_defect_Å": 2.36, "in_the_perfect_film": "O at 2.14, 2.17, 2.20, 2.23, 2.23 and 2.26 Å; nearest metal Zn at 2.98 Å", "moved_from_there_Å": 0.15, "spin_in_s,_p_and_d": {"r²SCAN": "0.002 0.003 0.003", "LAK": "0.001 0.002 0.003", "HSE06": "0.002 0.003 0.003"}, "isotropic_coupling_MHz": {"r²SCAN": 66.1, "LAK": 28.0, "HSE06": 67.8}, "principal_values_MHz": {"r²SCAN": [59.2, 61.0, 78.1], "LAK": [21.0, 23.0, 40.1], "HSE06": [60.3, 61.9, 81.1]}}, {"nucleus": "¹¹⁵In of atom 0", "neighbours": "O at 2.04, 2.09, 2.10, 2.14 and 2.56 Å; nearest metal In at 3.30 Å", "from_the_defect_Å": 5.32, "in_the_perfect_film": "O at 2.05, 2.10, 2.11, 2.13 and 2.49 Å; nearest metal In at 3.30 Å", "moved_from_there_Å": 0.07, "spin_in_s,_p_and_d": {"r²SCAN": "0.001 0.002 0.002", "LAK": "0.001 0.002 0.002", "HSE06": "0.002 0.002 0.002"}, "isotropic_coupling_MHz": {"r²SCAN": 42.6, "LAK": 38.7, "HSE06": 40.3}, "principal_values_MHz": {"r²SCAN": [38.7, 39.4, 49.7], "LAK": [34.6, 35.2, 46.3], "HSE06": [36.4, 36.8, 47.6]}}], "ESR_pattern's_standard_deviation_mT": {"whole": {"r²SCAN": 311.9, "LAK": 320.4, "HSE06": 338.6}, "without_the_nucleus_that_adds_most": {"r²SCAN": 9.5, "LAK": 6.4, "HSE06": 9.2}}, "run_times": ["r²SCAN single point with spin, and hyperfine couplings, in VASP (161 atoms): 2,782 s on 16 vCPUs (AMD EPYC).", "LAK single point with spin, and hyperfine couplings, in VASP (161 atoms): 3,837 s on 16 vCPUs (Intel Xeon).", "HSE06 single point with spin, and hyperfine couplings, in VASP (161 atoms): 4,365 s on 32 vCPUs (AMD EPYC)."]}